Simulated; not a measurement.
{"formula": "Mg3RuZn8", "space_group": "P3m1", "property": "optical response and colour of a metal", "method": {"name": "r²SCAN", "program": "dft", "known_error": "In our tests on 21 metals, its reflectance near 633 nm missed the measured one by 4 percentage points in the median, but by 19 to 28 in copper, TiN and AuAl₂, and in an earlier test by 38 in VN."}, "notes": ["The spectrum is that of independent particles, without local fields or spin–orbit coupling. The free electrons' damping isn't calculated, but taken as 0.1 eV. The transitions between bands are smeared by 0.1 eV, and their lifetimes, which would smooth peaks and dips, are left out.", "A reflectance is a flat surface's at normal incidence, and the colour is that of its mirror reflection in daylight. They and ε are means over polarisations. The film is free-standing and has that mean ε, and the sunlight is AM1.5G. The sphere is far smaller than the wavelength, and a value for a range is a mean over photon energy.", "The lowest plasmon is taken as the first energy at which ε₁ rises through zero with an ε₂ under 2, or under 5 if that zero is sharp. The strongest peak of energy loss can lie far higher. Over 8 eV ε₁ often grazes zero, so the plasmon can be many eV wide, and another zero could have counted. Its energy hasn't been tested against measurement."], "values": {"unscreened_plasma_energy_of_free_electrons_eV": 2.44, "least_unscreened_plasma_energy_over_polarisations_eV": 2.07, "polarisation_of_plasmon_and_onset": "across c", "lowest_plasmon_eV": 13.26, "interband_onset_eV": null, "reflectance_percent": {"450 nm": 67, "550 nm": 62, "633 nm": 64, "650 nm": 64}, "permittivity_at_633_nm": {"ε1": -0.09, "ε2": 39}, "interband_ε2": {"0.5 eV": 79, "0.75 eV": 58, "1 eV": 51, "1.25 eV": 35, "1.5 eV": 42, "2 eV": 38, "3 eV": 20, "5 eV": 5.4}, "plasmonic_quality_−ε1/ε2_at_633_nm": 0.0, "colour_CIELAB": {"L*": 83, "a*": 3, "b*": -3, "C*": 4}, "sunlight_absorbed_by_an_opaque_piece_percent": 36, "daylight_through_a_10_nm_film_percent": 12, "width_of_hyperbolic_range_eV": 0.0, "absorption_of_a_small_sphere_in_water_um2_per_um3": {"400 to 700 nm": 8.6, "700 to 1350 nm": 3.1}, "mean_interband_ε2_from_800_to_2500_nm": 51}, "structure": {"cell": {"a": 5.053, "c": 8.117}, "sites": [["Mg", "1a", 0, 0, 0], ["Mg", "1a", 0, 0, 0.3897], ["Mg", "1b", "1/3", "2/3", 0.5384], ["Ru", "1b", "1/3", "2/3", 0.8979], ["Zn", "1c", "2/3", "1/3", 0.4444], ["Zn", "1c", "2/3", "1/3", 0.9485], ["Zn", "3d", 0.4946, 0.5054, 0.1929], ["Zn", "3d", 0.8366, 0.1634, 0.7071]], "relaxed_in": "r²SCAN", "starting_structure": "a calculated one from the Alexandria database"}, "ground_state": {"method": "r²SCAN", "program": "dft", "energy_above_hull_meV_per_atom": 30, "magnetic_order": "none"}, "notes_on_the_results": {"notes": ["The free electrons' plasma energy is 2.44 eV (2.6 across c and 2.1 along c). The plasmon is given for light polarised across c, where the crystal conducts best. That polarisation's ε₁ first rises through zero at 0.22 eV, but with an ε₂ of 69 that is too damped to count as a plasmon. The lowest zero that is sharp, or has little loss, is the plasmon at 13.26 eV.", "Up to 8 eV, the mean ε₂ of the transitions between bands has a local peak of 76 at 0.6 eV. For light polarised across c, the ε₂ of the transitions between bands is already over 1 at 0.3 eV, the lowest energy that is looked at, so no onset is given. A clear window, in which it stays under 1 just above the plasmon, is looked for only where the plasmon lies under 5 eV.", "At 633 nm, by axis, ε is −1.9 + 34i across c and 3.6 + 49i along c. Depending on the polarisation, it reflects 63% across c and 66% along c, a contrast of 3 points.", "The absorption of a small sphere of it in water has no strong, clear peak between 0.5 and 5 eV, but rises to 70 μm² per μm³ by 5 eV. The sphere's plasmon needs ε₁ near −3.5 and a small ε₂.", "From 2.24 eV to 2.41 eV, ε₁ is negative for one polarisation and positive for another, and that is the widest of several such stretches. But to count as hyperbolic it has to be larger in size than ε₂ in both, and no such range is 0.05 eV wide. Within that stretch it comes nearest at 2.32 eV, where ε is 1.1 + 30i across c and −8.7 + 32i along c."]}, "run_times": {"this_property": ["r²SCAN single point with independent-particle optics (12 atoms, 450 k-points, 132 bands, k·p interpolation between the k-points): 1.8 min on 4 vCPUs (AMD EPYC)."]}}